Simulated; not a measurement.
{"formula": "MoN", "space_group": "P6_3mc", "property": "lattice thermal conductivity", "of": {"temperature_K": 300}, "method": {"name": "harmonic phonons by finite displacements in r²SCAN", "program": "Our DFT code for the forces and phonopy 4.13 for the interpolation, with our own scripts for the force constants and sums", "known_error": "In our tests of r²SCAN, 11 of 136 crystals with a measured structure had an imaginary mode, and in 7 crystals whose lowest mode was at 20i to 73i cm⁻¹, VASP's lay within 9 cm⁻¹ of it."}, "notes": ["The electrons are smeared by 0.15 eV, which weakens any anomaly that comes from the Fermi surface.", "In a metal an imaginary mode can depend on the functional: in our test on a compound without moments, one of about 70i cm⁻¹ in r²SCAN was a real 75 in PBEsol.", "The k-points can move a metal's low modes far: in our tests a denser mesh raised one by half in one metal, and made a large imaginary one real in another."], "caution": "Some of these results are doubtful; see the notes after them.", "structure": {"cell": {"a": 5.737, "c": 5.638}, "sites": [["Mo", "2a", 0, 0, 0], ["Mo", "6c", 0.4858, 0.5142, 0.0066], ["N", "2b", "1/3", "2/3", 0.7313], ["N", "6c", 0.1665, 0.8335, 0.263]], "relaxed_in": "r²SCAN", "starting_structure": "a measured one from the Crystallography Open Database"}, "values": {"conductivity_W_per_m_K": null}, "ground_state": {"method": "r²SCAN", "program": "our DFT code", "energy_above_hull_meV_per_atom": 33, "magnetic_order": "none"}, "notes_on_the_results": {"notes": ["No conductivity was calculated, since the Boltzmann equation needs every phonon to be real.", "The imaginary modes weren't calculated again with more k-points, although too few can make one where the bands are steep.", "There are imaginary modes at 2 of the 4 wavevectors that were calculated. The lowest calculated mode is 112i cm⁻¹ at Γ. It has 95% of its kinetic energy on Mo, and moves the atoms mostly perpendicular to c. Mo moves furthest. So the crystal, as calculated, would distort at 0 K, unless zero-point motion prevents it. Heat can make such a structure stable, which harmonic phonons can't show."]}, "run_times": {"this_property": ["Our DFT code, r²SCAN single point (16 atoms, 384 k-points): 20 s on 4 vCPUs (AMD EPYC).", "Our DFT code, r²SCAN single point, 46 runs: from 17 s (16 atoms, 384 k-points) to 75 s (32 atoms, 192 k-points) on 16 vCPUs (AMD EPYC), summing to 41 min.", "phonopy, phonon spectrum and thermal properties from given force constants (16 atoms): 2 s on 4 vCPUs (AMD EPYC).", "phonopy, phonon density of states from given force constants (16 atoms): 2 s on 4 vCPUs (AMD EPYC).", "Together these used 11 vCPU-hours."]}}